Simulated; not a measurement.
{"formula": "Ca2B6O11", "space_group": "P2_1/c", "property": "point defect", "of": {"defect": "Si on B's site", "site": ["B", "4e", 0.0092, 0.2495, 0.9881]}, "method": {"name": "r²SCAN supercell at one k-point, searched from several starting structures in PBEsol, corrected for its size, and set against HSE06's band edges", "program": "VASP 6.6.1, with our DFT code for the band edges and the permittivity, and pydefect 0.10.1 for the correction"}, "notes": ["The remaining notes are on the crystal's structure and ground state.", "The gap in r²SCAN is typically 20 to 30% too narrow, by our tests."], "caution": "Some of these results are doubtful; see the notes after them.", "values": {"host_band_gap_eV": 7.52, "stable_charges": [1, -1], "transition_levels": [{"charges": "+1/-1", "above_valence_band_eV": 5.17, "below_conduction_band_eV": 2.35}], "formation_energy_with_fermi_level_at_valence_band_top_eV": {"+1": -2.98, "0": 2.73, "-1": 7.35}, "formation_energy_with_fermi_level_in_mid_gap_eV": 0.78, "growth_for_these_energies": {"favours_the_defect": "most", "chemical_potentials_from_elements_at_0_K_eV": {"Si": -0.57, "B": -0.16}, "in_equilibrium_with": ["solid CaB₂O₄ from the Materials Project", "solid B₆O from the Materials Project", "solid CaSi₂B₂O₈ from the Materials Project"]}}, "structure": {"cell": {"a": 8.568, "b": 10.724, "c": 8.631, "beta": 111.31}, "sites": [["Ca", "4e", 0.0251, 0.0085, 0.2814], ["Ca", "4e", 0.4157, 0.1615, 0.6406], ["B", "4e", 0.0092, 0.2495, 0.9881], ["B", "4e", 0.196, 0.237, 0.3073], ["B", "4e", 0.24, 0.6157, 0.6212], ["B", "4e", 0.2852, 0.6554, 0.1006], ["B", "4e", 0.287, 0.0635, 0.9599], ["B", "4e", 0.4163, 0.08, 0.267], ["O", "4e", 0.0709, 0.1988, 0.1543], ["O", "4e", 0.0803, 0.6527, 0.6261], ["O", "4e", 0.1142, 0.6351, 0.0287], ["O", "4e", 0.1437, 0.195, 0.4448], ["O", "4e", 0.2199, 0.5506, 0.463], ["O", "4e", 0.2239, 0.1241, 0.8075], ["O", "4e", 0.326, 0.5352, 0.7647], ["O", "4e", 0.3458, 0.7264, 0.6376], ["O", "4e", 0.362, 0.1803, 0.3462], ["O", "4e", 0.3983, 0.5582, 0.1378], ["O", "4e", 0.3997, 0.1189, 0.0959]], "relaxed_in": "r²SCAN", "starting_structure": "a calculated one from the Materials Project"}, "ground_state": {"method": "r²SCAN", "program": "our DFT code", "energy_above_hull_meV_per_atom": 0, "magnetic_order": "none"}, "notes_on_the_results": {"notes": ["Charges from +1 to −1 were calculated, in a supercell of 76 atoms whose images lie 8.6 Å apart. There, at one mean-value k-point, away from Γ, VASP relaxed 14 defect structures with PBEsol, and then, with r²SCAN, the best at each charge that the defect held. A relaxation stops, often at its first step in the second functional, once it is predicted to gain under 4 meV more in the first or 8 meV in the second, and that gain is counted. One that runs out of steps may have up to 50 meV left. The size correction (after Kumagai and Oba) uses a static permittivity of 6.6 to 7.3 by axis. Of three sites it is on the one that is lowest at a charge of +1, by 0.34 and 2.08 eV in PBEsol. Its other charges were started only there, and on another site its levels may differ. Of the six sites that B has, only three were calculated.", "Aligned by the mean electrostatic potential, HSE06's valence-band top lies 0.86 eV below r²SCAN's, and its conduction-band bottom 0.35 eV above r²SCAN's, whose gap is 6.31 eV with the supercell's settings. Unless it is said below, a deep level stays put while those edges move, so its depth changes by that edge's shift.", "The level (+1/−1) takes more than one electron at once (negative U), and there the charge 0 lies 0.55 eV higher.", "At a charge of +1, it has 4 O at 1.59 to 1.66 Å, where B had 4 O at 1.44 to 1.60 Å. At a charge of −1, it has 3 O at 1.61 to 1.66 Å, where B had 4 O at 1.44 to 1.60 Å (of which 1 O is now 3.00 Å away), and lies 1.0 Å off the site.", "O₂ is taken as no richer than at 1000 K and 1 bar, and all else is at 0 K. With the Fermi level less than 2.98 eV above the valence-band top, or less than 0.17 eV below the conduction-band bottom, its energy is below zero, so it would form until it had pushed the Fermi level back.", "Only the nearest neighbours are listed, so longer bonds may be left out. HSE06 often makes so wide a gap too narrow, by a few tenths of an eV or, in the widest, by over 2 eV, so levels may lie further from one edge or both than is given, and one just inside the true gap may be missed. The edges' error also passes into the formation energies of charged states, and of those with a shallow or localised carrier."], "on_the_method": {"known_error": "Twenty donors' levels were 0.15 eV from measured ones on average, but the seven deeper than 0.1 eV were 0.4 off and the worst 1.4; formation energies were 0.5 eV off for Schottky and Frenkel pairs, nearly all in halides, and a like calculation of neutral oxygen vacancies was 0.8 eV off."}}, "run_times": {"this_property": ["Our DFT code, r²SCAN single point (76 atoms, 16 k-points): 23 s on 16 vCPUs (Intel Xeon).", "Our DFT code, HSE06 single point (76 atoms, 8 k-points): 2.4 min on 32 vCPUs (Intel Xeon).", "Our DFT code, r²SCAN single point with band energies (76 atoms, 36 k-points, bands at 4 k-points): 23 s on 16 vCPUs (Intel Xeon).", "Our DFT code, r²SCAN DFPT Γ-point phonons, permittivity and Born charges with their ground state (76 atoms, 16 k-points, further k-points of its own for the field's response): 12 min on 16 vCPUs (Intel Xeon).", "pydefect, finite-size charge corrections, 13 runs: 1 to 3 s each on 4 vCPUs (AMD EPYC), summing to 27 s.", "Its runs, timed or not, include those on the perfect crystal, and any on an element, but not those behind its hull of competing phases."]}}